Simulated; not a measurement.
{"formula": "Pd3Zn3Al", "space_group": "R-3m", "property": "plasma frequency and Fermi velocity", "method": {"name": "r²SCAN", "program": "The DFT code and BoltzTraP2 26.3.1", "known_error": "In our tests on 28 metals, its plasma frequencies missed the measured ones by 13% in the median and were mostly too high, most of all in the magnets Fe and FeSn, at 1.7 and 2.6 times the measured."}, "notes": ["BoltzTraP2 interpolated the bands from 4060 irreducible k-points. The sums over the Fermi surface are at 300 K, without spin–orbit coupling. The plasma frequency is Drude's, unscreened. All electrons are taken to have one mean free path λ, which isn't calculated. Correlations that make electrons heavier are left out."], "values": {"plasma_frequency_eV": 4.92, "rms_fermi_velocity_1e5_m_per_s": 7.29, "resistivity_times_mean_free_path_1e-16_ohm_m2": 15.5, "lowest_plasma_frequency_eV": 4.84, "highest_plasma_frequency_eV": 5.08, "resistivity_times_mean_free_path_along_best_axis_1e-16_ohm_m2": 15.0, "resistivity_times_mean_free_path_along_worst_axis_1e-16_ohm_m2": 15.8}, "structure": {"cell": {"a": 8.45, "c": 5.219}, "sites": [["Pd", "9d", 0.5, 0, 0.5], ["Zn", "9e", 0.5, 0, 0], ["Al", "3a", 0, 0, 0]], "relaxed_in": "r²SCAN", "starting_structure": "a calculated one from the Alexandria database"}, "ground_state": {"method": "r²SCAN", "program": "dft", "energy_above_hull_meV_per_atom": 83, "magnetic_order": "none"}, "notes_on_the_results": {"notes": ["The plasma frequency is 4.84 eV in the ab plane and 5.08 along c, with a root mean square of 4.92. On their own k-mesh, these sums have 0.27 states per eV and atom at the Fermi level.", "The resistivity times λ is 15.8 × 10⁻¹⁶ Ω m² in the ab plane and 15.0 along c, with a harmonic mean of 15.5."]}, "run_times": {"this_property": ["r²SCAN single point with band energies, 2 runs (7 atoms, 8×8×8 k-mesh): 14 s (bands at 85 k-points) and 17 s (bands at 231 k-points) on 4 vCPUs.", "r²SCAN single point with band energies, 9 runs (7 atoms, 8×8×8 k-mesh): from 9 s (bands at 580 k-points) to 18 s (bands at 1,469 k-points) on 16 vCPUs (AMD EPYC), summing to 2.0 min.", "BoltzTraP2, band interpolation and Boltzmann transport, 4 runs (7 atoms, 4 bands): from 11 s (85 irreducible k-points) to 22 s (1,469 irreducible k-points) on 4 vCPUs (AMD EPYC), summing to 61 s.", "BoltzTraP2, band interpolation and Boltzmann transport (7 atoms, 4 bands, 4,060 irreducible k-points): 71 s on 32 vCPUs (Intel Xeon).", "Together these used 77 vCPU-minutes."]}}